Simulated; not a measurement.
{"formula": "TlSb4F13", "space_group": "I-4", "property": "Seebeck coefficient against doping and temperature", "of": {"carriers": "holes"}, "method": {"name": "Boltzmann equation at a constant relaxation time, on r²SCAN's bands with spin–orbit coupling", "program": "The DFT code and BoltzTraP2 26.3.1", "known_error": "In our only tests with gaps over 1 eV in r²SCAN, on three oxides and TiCoSb, whose gaps reach 2.2 eV, it fell short of all 14 measured coefficients, typically by a third."}, "notes": ["BoltzTraP2 interpolated the bands from 69 k-points that symmetry leaves distinct, and misses further points near the edges by about 1 meV.", "Each mass is that of one parabolic band with as many holes and the same conductivity or Seebeck coefficient.", "The values without an axis are for grains of all orientations side by side.", "While one sign of carrier conducts, the coefficient depends on how the relaxation time changes with energy, and not on its length. The second set of values has scattering in proportion to the density of states, which in doped crystals missed measurements by more, nearly always falling short, and sometimes had the wrong sign.", "Doping only moves the Fermi level in the static crystal's bands, which is crude at 10²¹ per cm³. Phonon drag and polarons are left out, and whether the crystal can be so doped or so heated isn't calculated.", "The remaining notes are on the crystal's structure and ground state.", "Without spin–orbit coupling, the gap in r²SCAN of a halide of Tl or Pb is typically about 10% too narrow."], "caution": "Some of these results are doubtful; see the notes after them.", "values": {"net_doping_per_cm3": [1e+18, 1e+19, 1e+20, 1e+21], "seebeck_coefficient_microvolt_per_K": {"300 K": [715, 517, 320, 127], "600 K": [764, 566, 367, 166], "900 K": [791, 593, 394, 194]}, "seebeck_coefficient_with_scattering_by_density_of_states_microvolt_per_K": {"300 K": [677, 479, 284, 106], "600 K": [760, 561, 364, 174], "900 K": [796, 598, 400, 204]}, "seebeck_coefficient_by_axis_microvolt_per_K": {"a": {"300 K": [719, 521, 323, 133], "600 K": [772, 574, 375, 175], "900 K": [797, 599, 400, 200]}, "c": {"300 K": [710, 511, 313, 116], "600 K": [750, 552, 353, 149], "900 K": [778, 580, 381, 181]}}, "conductivity_over_relaxation_time_1e18_per_ohm_m_s": {"300 K": [0.0046, 0.046, 0.46, 4.3], "600 K": [0.0037, 0.037, 0.37, 3.4], "900 K": [0.003, 0.03, 0.3, 2.7]}, "conductivity_over_relaxation_time_by_axis_1e18_per_ohm_m_s": {"a": {"300 K": [0.0043, 0.043, 0.43, 4.1], "600 K": [0.0037, 0.037, 0.36, 3.4], "900 K": [0.003, 0.03, 0.3, 2.8]}, "c": {"300 K": [0.0052, 0.052, 0.52, 4.8], "600 K": [0.0039, 0.039, 0.38, 3.4], "900 K": [0.0029, 0.029, 0.29, 2.6]}}, "fermi_level_below_the_valence_band_top_eV": {"300 K": [-0.16, -0.1, -0.03, 0.05], "600 K": [-0.36, -0.24, -0.12, 0.01], "900 K": [-0.58, -0.4, -0.22, -0.03]}, "conductivity_mass_in_electron_masses": {"300 K": [6.1, 6.1, 6.1, 6.5], "600 K": [7.5, 7.6, 7.6, 8.3], "900 K": [9.4, 9.4, 9.5, 10]}, "seebeck_mass_in_electron_masses": {"300 K": [5.6, 5.6, 5.5, 4.8], "600 K": [4.1, 4.1, 4.0, 3.6], "900 K": [3.3, 3.3, 3.3, 3.0]}, "highest_power_factor_over_relaxation_time_1e10_W_per_m_K2_s": {"300 K": 7.6, "600 K": 9.6, "900 K": 10}, "doping_at_that_power_factor_per_cm3": {"300 K": 6e+20, "600 K": 8e+20, "900 K": 1e+21}, "seebeck_coefficient_at_that_power_factor_microvolt_per_K": {"300 K": 171, "600 K": 190, "900 K": 194}, "gap_of_these_bands_eV": 5.11}, "structure": {"cell": {"a": 9.559, "c": 6.564}, "sites": [["Tl", "2a", 0, 0, 0], ["Sb", "8g", 0.0218, 0.3003, 0.4958], ["F", "2c", 0, 0.5, 0.25], ["F", "8g", 0.0736, 0.8489, 0.6542], ["F", "8g", 0.0813, 0.3676, 0.904], ["F", "8g", 0.0993, 0.7653, 0.2774]], "relaxed_in": "r²SCAN", "starting_structure": "a measured one from the Crystallography Open Database"}, "ground_state": {"method": "r²SCAN", "program": "dft", "energy_above_hull_meV_per_atom": 0, "magnetic_order": "none"}, "notes_on_the_results": {"notes": ["The holes are so heavy that they may hop rather than move in bands, which the calculation assumes.", "The bands have a gap of 5.11 eV, against a gap of 5.20 eV without spin–orbit coupling.", "Within 0.3 eV of their top, the valence bands have maxima at Γ (one valley), at the zone-boundary point k = (0.5, 0.5, 0) (2 valleys, 0.26 eV lower) and at Γ (one valley, in one spin–orbit branch, 0.30 eV lower). Here k is in the reciprocal axes of the conventional cell. Valleys with a barrier of under 15 meV between them count as one. Where the coupling parts the spins, a valley that is named for a point may lie beside it.", "The highest power factor is sought among the dopings of 10¹⁷ to 10²¹ per cm³ that give the coefficient the carriers' own sign, and leave the Fermi level within 0.5 eV of the gap. At 900 K it is still rising at one of those limits."]}, "run_times": {"this_property": ["r²SCAN+SOC single point with band energies, 2 runs (18 atoms, 32 k-points): 33 s (bands at 28 k-points) and 1.7 min (bands at 81 k-points) on 16 vCPUs (Intel Xeon).", "BoltzTraP2, band interpolation and Boltzmann transport (18 atoms, 22 bands, 69 irreducible k-points): 6 s on 4 vCPUs (AMD EPYC).", "BoltzTraP2, band interpolation and search for valleys (18 atoms, 22 bands, 69 irreducible k-points): 3 s on 4 vCPUs (AMD EPYC).", "Together these used 36 vCPU-minutes."]}}